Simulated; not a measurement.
{"formula": "Sr6Bi2P", "space_group": "P2_1/c", "property": "effective masses", "method": {"name": "r²SCAN+rVV10 without spin–orbit coupling or phonons, as the bare bands' conductivity masses, averaged over each edge's carriers at 300 K", "program": "The DFT code and BoltzTraP2 26.3.1", "known_error": "Our tests don't cover masses that fail their checks, or that are from a gap under 0.1 eV."}, "notes": ["The remaining notes are on the crystal's structure and ground state.", "Without spin–orbit coupling, the gap in r²SCAN+rVV10 of a compound of Pb, Bi or Po can be far wider than the real one, as it is in PbTe and Bi₂Te₃.", "r²SCAN+rVV10 can choose the wrong magnetic order, or give one to a crystal that really has none."], "caution": "Some of these results are doubtful; see the notes after them.", "values": {"electron_mass_mₑ": null, "hole_mass_mₑ": null}, "structure": {"cell": {"a": 7.576, "b": 8.807, "c": 13.169, "beta": 124.31}, "sites": [["Sr", "4e", 0.1339, 0.0368, 0.255], ["Sr", "4e", 0.2212, 0.6988, 0.0531], ["Sr", "4e", 0.3869, 0.1719, 0.0625], ["Bi", "4e", 0.2897, 0.1034, 0.7435], ["P", "2a", 0, 0, 0]], "relaxed_in": "r²SCAN+rVV10", "starting_structure": "a calculated one from the Alexandria database"}, "ground_state": {"method": "r²SCAN+rVV10", "program": "dft", "energy_above_hull_meV_per_atom": 79, "magnetic_order": "ferromagnetic", "kind_of_order_is_decided_in_this_method": false}, "notes_on_the_results": {"notes": ["Carrier masses, by BoltzTraP2 on the DFT code's bands in r²SCAN+rVV10 without spin–orbit coupling, whose gap is 0.09 eV. They are averaged over the carriers in all of a band edge's valleys at 300 K, with one relaxation time. Below, k is in the reciprocal axes of the conventional cell. The figures in these notes are only a guide, and aren't given as values.", "Electrons, whose edge lies at the zone-boundary point k = (0.5, 0.5, −0.5): 0.80 mₑ along b, 0.86 at 19° from c and 1.24 at 19° from the normal to the bc plane, with a harmonic mean of 0.93. Their density-of-states mass, that of one band with both spins which would hold as many carriers as all their valleys do, is 1.53 mₑ. Two bands of one spin meet at the edge, to within 5 meV. The other spin's edge lies about 0.07 eV higher.", "Holes, whose edge lies at a point near k = (0.5, 0.08, 0): 0.83 mₑ at 7° from a, 1.90 along b and 2.27 at 7° from the normal to the ab plane, with a harmonic mean of 1.38. Their density-of-states mass, that of one band with both spins which would hold as many carriers as all their valleys do, is 1.28 mₑ. At the edge's own wavevector, the next band of its spin lies 0.11 eV lower. Among the states within 0.1 eV of the edge, that vertical distance falls to zero. The other spin's edge lies about 0.29 eV lower.", "With a gap under 0.1 eV the masses are unsure, since a slight error in the levels could close it, or change a light mass greatly.", "The remaining notes are on the crystal's structure and ground state.", "The magnetic order is undecided, since a rougher run with opposed spins, which are slight within the atomic spheres, ended near or below parallel spins and wasn't followed up."]}, "run_times": {"this_property": ["r²SCAN+rVV10 single point with band energies, 7 runs (18 atoms, 60 k-points, spin-polarised): from 28 s (bands at 1 k-point) to 2.7 min (bands at 250 k-points) on 16 vCPUs, summing to 9.5 min.", "BoltzTraP2, band interpolation and Boltzmann transport (18 atoms, 14 bands, 687 irreducible k-points): 14 s on 4 vCPUs (AMD EPYC).", "Together these used 2.6 vCPU-hours."]}}